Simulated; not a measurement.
{"series": "Core levels after adsorption of the chlorosilanes on bare amorphous InGaZnO₄", "what_changes": "the number of Cl", "about": "These values are gathered from the members' own records, and the series may have further members that aren't given here. A pair of members is compared in the methods that have both. The methods disagree on it if two put it in opposite orders, each by more than any stated margin, and it's otherwise too close to tell if one is within that margin. Signs are counted likewise. A percentage is null where the mean size is within the margin. Agreement between methods doesn't show that they're right.", "quantities": [{"quantity": "Si 2p3/2 binding energy from the clean face's vacuum level, in eV", "methods_and_checks": ["Plane-wave PAW DFT in VASP 6.6.1, as the difference of total energies with and without a core hole, corrected on a surface for the hole's periodic images. Each functional takes the same structure, which r²SCAN+rVV10 in our DFT code relaxed, mostly from a learned potential's proposal. Each element's binding energies are tied to one measured line, so the functionals' agreement on their size shows little, and it's their changes between members that test them. The runs have a frozen core, and on our test molecules r²SCAN's 2p shifts of Al, Si, P and S were on average 6 to 7% larger than all-electron PySCF's, by up to 0.6 eV, and some metals' were off by as large a share or more. A small shift whose initial- and final-state parts nearly cancel can be off by a larger one. A member with unlike atoms of an element gives the sort that its note names. Unless the quantity names an element, that atom can be of another element from one member to the next, as the one that binds comes first. Outside metals each face has its own zero, its vacuum level, so a change of binding energy between faces includes that of their potentials, and spectra wouldn't show it as it stands. Members can differ in their site and coverage, and their own records have the known errors."], "members": [{"member": "SiH2Cl2", "note": "2p3/2 of Si in SiH2Cl2, bonded to 2 H and 2 Cl, and to O of the surface; its sort is unchecked against measurements", "r²SCAN": 107.69, "HSE06": 107.82, "PBEsol": 107.5}, {"member": "SiHCl3", "note": "2p3/2 of Si in SiHCl3, bonded to H and 3 Cl, and to O of the surface; its own record has a doubt; its sort is unchecked against measurements", "r²SCAN": 109.26, "HSE06": 109.41, "PBEsol": 108.96}, {"member": "SiCl4", "note": "2p3/2 of Si in SiCl4, bonded to 4 Cl, and to O of the surface; its sort is unchecked against measurements", "r²SCAN": 109.31, "HSE06": 109.47, "PBEsol": 108.99}], "agreement": {"margin": 0.1, "all methods": {"on_each_member's_sign": {"agree": 3, "disagree": 0}, "on_each_pair's_order": {"agree": 2, "disagree": 0, "too_close_to_tell": 1}}, "HSE06 against r²SCAN": {"on_each_member's_sign": {"agree": 3, "disagree": 0}, "on_each_pair's_order": {"agree": 2, "disagree": 0, "too_close_to_tell": 1}, "mean_difference": 0.147, "mean_absolute_difference_as_percent_of_the_mean_size": 0.1, "mean_absolute_difference_in_changes_between_members_as_percent_of_their_mean_size": 1.9}, "PBEsol against r²SCAN": {"on_each_member's_sign": {"agree": 3, "disagree": 0}, "on_each_pair's_order": {"agree": 2, "disagree": 0, "too_close_to_tell": 1}, "mean_difference": -0.27, "mean_absolute_difference_as_percent_of_the_mean_size": 0.2, "mean_absolute_difference_in_changes_between_members_as_percent_of_their_mean_size": 8.0}}}, {"quantity": "shift of the named atom's line from the free molecule's, in eV", "methods_and_checks": ["Plane-wave PAW DFT in VASP 6.6.1, as the difference of total energies with and without a core hole, corrected on a surface for the hole's periodic images. Each functional takes the same structure, which r²SCAN+rVV10 in our DFT code relaxed, mostly from a learned potential's proposal. Each element's binding energies are tied to one measured line, so the functionals' agreement on their size shows little, and it's their changes between members that test them. The runs have a frozen core, and on our test molecules r²SCAN's 2p shifts of Al, Si, P and S were on average 6 to 7% larger than all-electron PySCF's, by up to 0.6 eV, and some metals' were off by as large a share or more. A small shift whose initial- and final-state parts nearly cancel can be off by a larger one. A member with unlike atoms of an element gives the sort that its note names. Unless the quantity names an element, that atom can be of another element from one member to the next, as the one that binds comes first. Outside metals each face has its own zero, its vacuum level, so a change of binding energy between faces includes that of their potentials, and spectra wouldn't show it as it stands. Members can differ in their site and coverage, and their own records have the known errors."], "members": [{"member": "SiH2Cl2", "note": "2p3/2 of Si in SiH2Cl2, bonded to 2 H and 2 Cl, and to O of the surface; counted from free SiH2Cl2's Si bonded to 2 H and 2 Cl; its sort is unchecked against measurements", "r²SCAN": -1.15, "HSE06": -1.06, "PBEsol": -1.24}, {"member": "SiHCl3", "note": "2p3/2 of Si in SiHCl3, bonded to H and 3 Cl, and to O of the surface; counted from free SiHCl3's Si bonded to H and 3 Cl; its own record has a doubt; its sort is unchecked against measurements", "r²SCAN": -0.28, "HSE06": -0.2, "PBEsol": -0.42}, {"member": "SiCl4", "note": "2p3/2 of Si in SiCl4, bonded to 4 Cl, and to O of the surface; counted from free SiCl4's Si bonded to 4 Cl; its sort is unchecked against measurements", "r²SCAN": -0.89, "HSE06": -0.8, "PBEsol": -1.0}], "agreement": {"margin": 0.1, "all methods": {"on_each_member's_sign": {"agree": 3, "disagree": 0}, "on_each_pair's_order": {"agree": 3, "disagree": 0}}, "HSE06 against r²SCAN": {"on_each_member's_sign": {"agree": 3, "disagree": 0}, "on_each_pair's_order": {"agree": 3, "disagree": 0}, "mean_difference": 0.0867, "mean_absolute_difference_as_percent_of_the_mean_size": 11.2, "mean_absolute_difference_in_changes_between_members_as_percent_of_their_mean_size": 1.1}, "PBEsol against r²SCAN": {"on_each_member's_sign": {"agree": 3, "disagree": 0}, "on_each_pair's_order": {"agree": 3, "disagree": 0}, "mean_difference": -0.113, "mean_absolute_difference_as_percent_of_the_mean_size": 14.7, "mean_absolute_difference_in_changes_between_members_as_percent_of_their_mean_size": 5.7}}}, {"quantity": "Cl 2p3/2 binding energy from the clean face's vacuum level, in eV", "methods_and_checks": ["Plane-wave PAW DFT in VASP 6.6.1, as the difference of total energies with and without a core hole, corrected on a surface for the hole's periodic images. Each functional takes the same structure, which r²SCAN+rVV10 in our DFT code relaxed, mostly from a learned potential's proposal. Each element's binding energies are tied to one measured line, so the functionals' agreement on their size shows little, and it's their changes between members that test them. The runs have a frozen core, and on our test molecules r²SCAN's 2p shifts of Al, Si, P and S were on average 6 to 7% larger than all-electron PySCF's, by up to 0.6 eV, and some metals' were off by as large a share or more. A small shift whose initial- and final-state parts nearly cancel can be off by a larger one. A member with unlike atoms of an element gives the sort that its note names. Unless the quantity names an element, that atom can be of another element from one member to the next, as the one that binds comes first. Outside metals each face has its own zero, its vacuum level, so a change of binding energy between faces includes that of their potentials, and spectra wouldn't show it as it stands. Members can differ in their site and coverage, and their own records have the known errors."], "members": [{"member": "SiH2Cl2", "note": "2p3/2 of Cl in SiH2Cl2, bonded to Si, and to Zn of the surface; its sort is unchecked against measurements", "r²SCAN": 205.44, "HSE06": 205.47, "PBEsol": 205.35}, {"member": "SiHCl3", "note": "2p3/2 of Cl in SiHCl3, bonded to Si, and to Ga of the surface; its own record has a doubt; its sort is unchecked against measurements", "r²SCAN": 205.23, "HSE06": 205.25, "PBEsol": 205.14}, {"member": "SiCl4", "note": "2p3/2 of Cl in SiCl4, bonded to Si, and to Zn of the surface; its sort is unchecked against measurements", "r²SCAN": 205.59, "HSE06": 205.64, "PBEsol": 205.49}], "agreement": {"margin": 0.1, "all methods": {"on_each_member's_sign": {"agree": 3, "disagree": 0}, "on_each_pair's_order": {"agree": 3, "disagree": 0}}, "HSE06 against r²SCAN": {"on_each_member's_sign": {"agree": 3, "disagree": 0}, "on_each_pair's_order": {"agree": 3, "disagree": 0}, "mean_difference": 0.0333, "mean_absolute_difference_as_percent_of_the_mean_size": 0.0, "mean_absolute_difference_in_changes_between_members_as_percent_of_their_mean_size": 8.3}, "PBEsol against r²SCAN": {"on_each_member's_sign": {"agree": 3, "disagree": 0}, "on_each_pair's_order": {"agree": 3, "disagree": 0}, "mean_difference": -0.0933, "mean_absolute_difference_as_percent_of_the_mean_size": 0.0, "mean_absolute_difference_in_changes_between_members_as_percent_of_their_mean_size": 2.8}}}, {"quantity": "shift from the substrate's own line, of a surface atom that the species has changed, in eV", "methods_and_checks": ["Plane-wave PAW DFT in VASP 6.6.1, as the difference of total energies with and without a core hole, corrected on a surface for the hole's periodic images. Each functional takes the same structure, which r²SCAN+rVV10 in our DFT code relaxed, mostly from a learned potential's proposal. Each element's binding energies are tied to one measured line, so the functionals' agreement on their size shows little, and it's their changes between members that test them. The runs have a frozen core, and on our test molecules r²SCAN's 2p shifts of Al, Si, P and S were on average 6 to 7% larger than all-electron PySCF's, by up to 0.6 eV, and some metals' were off by as large a share or more. A small shift whose initial- and final-state parts nearly cancel can be off by a larger one. A member with unlike atoms of an element gives the sort that its note names. Unless the quantity names an element, that atom can be of another element from one member to the next, as the one that binds comes first. Outside metals each face has its own zero, its vacuum level, so a change of binding energy between faces includes that of their potentials, and spectra wouldn't show it as it stands. Members can differ in their site and coverage, and their own records have the known errors."], "members": [{"member": "SiH2Cl2", "note": "2p3/2 of surface Zn bonded to 3 O, and to Cl of the species; its sort is unchecked against measurements", "r²SCAN": 0.42, "HSE06": 0.43, "PBEsol": 0.42}, {"member": "SiHCl3", "note": "1s of surface O bonded to 3 Zn, and to Si of the species; its own record has a doubt; its sort is unchecked against measurements", "r²SCAN": 1.61, "HSE06": 1.61, "PBEsol": 1.55}, {"member": "SiCl4", "note": "1s of surface O bonded to 3 Zn, and to Si of the species; its sort is unchecked against measurements", "r²SCAN": 1.33, "HSE06": 1.33, "PBEsol": 1.32}], "agreement": {"margin": 0.1, "all methods": {"on_each_member's_sign": {"agree": 3, "disagree": 0}, "on_each_pair's_order": {"agree": 3, "disagree": 0}}, "HSE06 against r²SCAN": {"on_each_member's_sign": {"agree": 3, "disagree": 0}, "on_each_pair's_order": {"agree": 3, "disagree": 0}, "mean_difference": 0.00333, "mean_absolute_difference_as_percent_of_the_mean_size": 0.3, "mean_absolute_difference_in_changes_between_members_as_percent_of_their_mean_size": 0.8}, "PBEsol against r²SCAN": {"on_each_member's_sign": {"agree": 3, "disagree": 0}, "on_each_pair's_order": {"agree": 3, "disagree": 0}, "mean_difference": -0.0233, "mean_absolute_difference_as_percent_of_the_mean_size": 2.1, "mean_absolute_difference_in_changes_between_members_as_percent_of_their_mean_size": 5.0}}}]}